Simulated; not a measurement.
{"material": "amorphous Ca₀.₉Sc₀.₁O₁.₀₅ on Si", "family": "amorphous insulators on silicon, germanium and other cubic channels", "design": {"channel": "Si", "host": "Ca", "guest": "Sc", "share": 0.1, "nitrogen": 0}, "what": "one periodic stack of amorphous Ca₀.₉Sc₀.₁O₁.₀₅ and Si(001), with two interfaces", "formula": "Ca54Sc6O79Si88", "method": "A stack is periodic, with two abrupt interfaces on Si(001), and has no native oxide, interlayer, hydrogen or fixed charge. The insulator has just enough extra anions to take the electrons of the faces' cut bonds. The insulator was melted and quenched between the faces by the learned potential PET-MAD, with every mass set to 25 u, under restraints that keep the channel whole, its back bonds free of anions, the anions apart and the film unpolarised. Then r²SCAN relaxed it for up to about eight steps at one k-point, with the channel's inner planes held, and lined up the two sides by the potentials at their atoms. The insulator's edges are medians over 6 cells of the glass alone, which PET-MAD quenched and r²SCAN relaxed. They are from PBE0 with 1/ε∞ of exact exchange, in one snapshot of PET-MAD's zero-point and 300 K vibrations. The channel's edges are HSE06's at r²SCAN's lattice, with the valence edge raised as spin–orbit coupling raises r²SCAN's. The code is our DFT code, but for the channel's lattice and spin–orbit shift and the glass's ε∞, which are VASP's.", "check_against_measurements": {"summary": "This method failed its check, against internal photoemission from one group on 12 channels and photoemission from seven groups on silicon. Between channels, a change in the insulator's conduction edge over the channel's valence edge was 0.68 eV off (root mean square), where 0.5 was allowed and predicting no change gives 0.70. A change of insulator was 0.69 eV off for electrons, against 0.64, and 0.87 for holes, against 0.92. Without silica, both were about twice as far off as predicting no change. Against internal photoemission, the conduction edges of insulators other than silica lay 0.5 eV too low on silicon, on average, and 0.5 eV too high on germanium. Barriers for holes were 0.7 eV too high on average, and Al₂O₃'s and HfO₂'s on silicon 0.9 to 2.3 eV too high. Nine of the alloy channels weren't compared, SiGe among them. The channel's gap, which the barrier for electrons subtracts, is unchecked, as are the density, the permittivity and the bonds.", "properties": {}}, "caveats": ["The potential feels no long-range field, and it sets where the ions near the interface end up, and so the interface's dipole. Melting eight pairs again in r²SCAN moved their mean barriers by up to 0.7 eV, and the standard errors leave that out.", "A stack has a gap if r²SCAN gives it over 0.3 eV at its one k-point. The others are averaged in, and the mean is unsound if they are the majority.", "By our own rule, a cell is partly crystallised if its cations' strongest Bragg peak is over half a perfect crystal's. Glassy ones have 0.15 to 0.4 of it, and some lie between.", "The hybrid's gaps of these glasses can miss those of real films by about 2 eV either way. Silica's is 9.9 eV against a measured 8.9 (Afanas'ev and Stesmans, 2000)."], "this_stack": {"electron_barrier_ev": 1.617, "hole_barrier_ev": 2.238, "r2scan_gap_at_one_k_point_ev": 1.216}, "mean_of_all_stacks": {"electron_barrier_ev": 1.365, "hole_barrier_ev": 2.49, "percent_with_a_gap": 90.0}, "partly_crystallised": false, "strongest_bragg_peak_of_the_cations": 0.211, "mean_atom_of_the_channel_faces": {"bonds_to_insulator_anions": 2.0, "bonds_to_insulator_cations": 0.0, "bonds_along_the_face": 0.0, "share_with_under_four_bonds": 0.0}, "largest_force_left_ev_angstrom": 0.247, "quench_ps": 13.8, "structure_from_learned_potential": {"lattice_angstrom": [[10.88, 0.0, 0.0], [0.0, 10.88, 0.0], [0.0, 0.0, 35.261]], "sites_fractional": [["Si", 0.0325, 0.0254, 0.3861], ["Si", 0.2453, 0.2267, 0.3852], ["Si", 0.9879, 0.4746, 0.3877], ["Si", 0.2854, 0.7716, 0.3822], ["Si", 0.4953, 0.979, 0.3824], ["Si", 0.7804, 0.2691, 0.385], ["Si", 0.5356, 0.5214, 0.3859], ["Si", 0.7466, 0.7252, 0.3902], ["Si", 0.1318, 0.3714, 0.348], ["Si", 0.3839, 0.1224, 0.3457], ["Si", 0.1319, 0.8764, 0.3473], ["Si", 0.3895, 0.6244, 0.346], ["Si", 0.6356, 0.3762, 0.3474], ["Si", 0.8857, 0.1263, 0.347], ["Si", 0.6406, 0.868, 0.3483], ["Si", 0.8822, 0.6201, 0.3492], ["Si", 0.0045, 0.2533, 0.308], ["Si", 0.2527, 0.0017, 0.3078], ["Si", 0.002, 0.7507, 0.3099], ["Si", 0.2532, 0.5017, 0.3094], ["Si", 0.5047, 0.254, 0.3089], ["Si", 0.7549, 0.002, 0.3094], ["Si", 0.5081, 0.7537, 0.3079], ["Si", 0.7547, 0.5033, 0.3084], ["Si", 0.125, 0.125, 0.27], ["Si", 0.375, 0.375, 0.27], ["Si", 0.125, 0.625, 0.27], ["Si", 0.375, 0.875, 0.27], ["Si", 0.625, 0.125, 0.27], ["Si", 0.875, 0.375, 0.27], ["Si", 0.625, 0.625, 0.27], ["Si", 0.875, 0.875, 0.27], ["Si", 0.0, 0.0, 0.2314], ["Si", 0.25, 0.25, 0.2314], ["Si", 0.0, 0.5, 0.2314], ["Si", 0.25, 0.75, 0.2314], ["Si", 0.5, 0.0, 0.2314], ["Si", 0.75, 0.25, 0.2314], ["Si", 0.5, 0.5, 0.2314], ["Si", 0.75, 0.75, 0.2314], ["Si", 0.125, 0.375, 0.1928], ["Si", 0.375, 0.125, 0.1928], ["Si", 0.125, 0.875, 0.1928], ["Si", 0.375, 0.625, 0.1928], ["Si", 0.625, 0.375, 0.1928], ["Si", 0.875, 0.125, 0.1928], ["Si", 0.625, 0.875, 0.1928], ["Si", 0.875, 0.625, 0.1928], ["Si", 0.0, 0.25, 0.1543], ["Si", 0.25, 0.0, 0.1543], ["Si", 0.0, 0.75, 0.1543], ["Si", 0.25, 0.5, 0.1543], ["Si", 0.5, 0.25, 0.1543], ["Si", 0.75, 0.0, 0.1543], ["Si", 0.5, 0.75, 0.1543], ["Si", 0.75, 0.5, 0.1543], ["Si", 0.125, 0.125, 0.1157], ["Si", 0.375, 0.375, 0.1157], ["Si", 0.125, 0.625, 0.1157], ["Si", 0.375, 0.875, 0.1157], ["Si", 0.625, 0.125, 0.1157], ["Si", 0.875, 0.375, 0.1157], ["Si", 0.625, 0.625, 0.1157], ["Si", 0.875, 0.875, 0.1157], ["Si", 0.0027, 0.9959, 0.0778], ["Si", 0.2502, 0.2528, 0.0748], ["Si", 0.9959, 0.5019, 0.0756], ["Si", 0.2525, 0.7481, 0.0765], ["Si", 0.4966, 0.0018, 0.0755], ["Si", 0.7538, 0.2507, 0.0772], ["Si", 0.4969, 0.5004, 0.076], ["Si", 0.7507, 0.7511, 0.0766], ["Si", 0.122, 0.3802, 0.0359], ["Si", 0.3749, 0.1286, 0.0339], ["Si", 0.1297, 0.8754, 0.0385], ["Si", 0.368, 0.6205, 0.0354], ["Si", 0.6358, 0.3845, 0.039], ["Si", 0.8798, 0.1203, 0.0396], ["Si", 0.6219, 0.8712, 0.0379], ["Si", 0.8772, 0.6338, 0.0356], ["Si", 0.0181, 0.2286, 0.0004], ["Si", 0.2287, 0.0127, 0.9961], ["Si", 0.0215, 0.7432, 0.9971], ["Si", 0.2196, 0.5222, 0.9938], ["Si", 0.539, 0.236, 0.0023], ["Si", 0.739, 0.0096, 0.0011], ["Si", 0.5062, 0.736, 0.9986], ["Si", 0.7286, 0.5356, 0.9976], ["Ca", 0.0321, 0.0418, 0.5033], ["Ca", 0.5002, 0.7205, 0.5531], ["O", 0.4367, 0.381, 0.7277], ["O", 0.2834, 0.5331, 0.486], ["O", 0.7695, 0.3158, 0.7284], ["O", 0.3895, 0.9848, 0.6051], ["Ca", 0.0819, 0.92, 0.7129], ["Ca", 0.9296, 0.8411, 0.6416], ["O", 0.303, 0.5586, 0.8146], ["Ca", 0.4922, 0.6059, 0.476], ["O", 0.3032, 0.0403, 0.7308], ["O", 0.13, 0.8259, 0.7716], ["O", 0.9267, 0.7898, 0.7024], ["O", 0.2813, 0.7175, 0.5618], ["O", 0.8347, 0.1775, 0.8057], ["O", 0.6164, 0.6346, 0.9877], ["O", 0.121, 0.6349, 0.9808], ["O", 0.8164, 0.0746, 0.4926], ["O", 0.0763, 0.5632, 0.8791], ["O", 0.2919, 0.7696, 0.8845], ["O", 0.1338, 0.0622, 0.5646], ["O", 0.4865, 0.2226, 0.8136], ["O", 0.1209, 0.4495, 0.5579], ["Ca", 0.7853, 0.5003, 0.7597], ["Ca", 0.6286, 0.1208, 0.5184], ["O", 0.0495, 0.2533, 0.504], ["Ca", 0.0731, 0.3882, 0.914], ["O", 0.604, 0.1206, 0.5782], ["Ca", 0.9948, 0.6856, 0.7582], ["Ca", 0.2614, 0.4973, 0.4251], ["O", 0.6556, 0.6378, 0.514], ["Ca", 0.585, 0.3591, 0.8518], ["O", 0.8125, 0.0162, 0.6411], ["O", 0.6221, 0.3228, 0.4988], ["Sc", 0.384, 0.8934, 0.9148], ["O", 0.9308, 0.0274, 0.884], ["O", 0.5607, 0.8975, 0.8975], ["Ca", 0.3006, 0.7756, 0.8117], ["O", 0.4556, 0.7785, 0.9581], ["O", 0.6304, 0.1154, 0.9967], ["Ca", 0.1734, 0.0254, 0.7804], ["Ca", 0.6574, 0.7238, 0.8156], ["O", 0.708, 0.9214, 0.8288], ["Ca", 0.6599, 0.2259, 0.7756], ["Sc", 0.8491, 0.1732, 0.8612], ["O", 0.0463, 0.5236, 0.4268], ["Sc", 0.1137, 0.2645, 0.5573], ["Ca", 0.1155, 0.7234, 0.9151], ["O", 0.3109, 0.2692, 0.5623], ["Ca", 0.8282, 0.9748, 0.7815], ["O", 0.6323, 0.6297, 0.4008], ["Sc", 0.2343, 0.7254, 0.5068], ["Ca", 0.7679, 0.1164, 0.6973], ["O", 0.1766, 0.238, 0.7919], ["Ca", 0.9703, 0.2587, 0.7652], ["O", 0.7758, 0.9892, 0.9569], ["Ca", 0.7693, 0.8773, 0.887], ["O", 0.2719, 0.2076, 0.6511], ["Ca", 0.3607, 0.2192, 0.7613], ["O", 0.9751, 0.0721, 0.7388], ["Ca", 0.2992, 0.1672, 0.8481], ["O", 0.5473, 0.0284, 0.4226], ["Ca", 0.585, 0.0792, 0.9298], ["O", 0.6155, 0.217, 0.6558], ["Ca", 0.5365, 0.0255, 0.8433], ["Ca", 0.459, 0.5325, 0.7756], ["O", 0.8832, 0.371, 0.3999], ["O", 0.3766, 0.5125, 0.6414], ["O", 0.4842, 0.7399, 0.7766], ["O", 0.1825, 0.8999, 0.4864], ["Ca", 0.6112, 0.3863, 0.6897], ["O", 0.8843, 0.6593, 0.6129], ["Ca", 0.7227, 0.7752, 0.7129], ["Ca", 0.2981, 0.384, 0.68], ["Sc", 0.7186, 0.6072, 0.6229], ["O", 0.9837, 0.8112, 0.9579], ["O", 0.1416, 0.1235, 0.397], ["Ca", 0.4523, 0.2214, 0.6126], ["Ca", 0.4768, 0.686, 0.6605], ["O", 0.4342, 0.1264, 0.4927], ["Ca", 0.8432, 0.284, 0.4814], ["O", 0.9756, 0.9761, 0.4253], ["O", 0.5408, 0.2783, 0.9584], ["Ca", 0.4779, 0.9267, 0.7477], ["O", 0.3837, 0.8813, 0.3954], ["Ca", 0.9338, 0.4767, 0.5814], ["O", 0.7933, 0.7107, 0.7684], ["Ca", 0.3122, 0.5535, 0.8776], ["Ca", 0.0883, 0.1277, 0.6301], ["Ca", 0.3036, 0.5097, 0.5807], ["O", 0.4794, 0.4677, 0.4249], ["O", 0.8549, 0.4657, 0.5155], ["O", 0.9745, 0.268, 0.5973], ["Ca", 0.0531, 0.7816, 0.4408], ["O", 0.9583, 0.2598, 0.9593], ["Ca", 0.7699, 0.0009, 0.4368], ["Ca", 0.8873, 0.5329, 0.8529], ["O", 0.2471, 0.9483, 0.9553], ["Ca", 0.7641, 0.2067, 0.6091], ["O", 0.1213, 0.1209, 0.9872], ["O", 0.681, 0.1893, 0.8847], ["O", 0.7668, 0.4987, 0.9551], ["Ca", 0.6124, 0.627, 0.9187], ["O", 0.1294, 0.9308, 0.6496], ["O", 0.4149, 0.782, 0.4953], ["O", 0.9706, 0.4833, 0.7875], ["Ca", 0.5186, 0.2395, 0.4404], ["O", 0.5982, 0.7401, 0.6096], ["O", 0.4004, 0.092, 0.8996], ["Ca", 0.3917, 0.3475, 0.5107], ["O", 0.4784, 0.502, 0.5434], ["O", 0.6441, 0.4728, 0.8023], ["O", 0.7512, 0.6727, 0.8736], ["Ca", 0.8387, 0.6561, 0.4912], ["Ca", 0.1485, 0.4284, 0.8209], ["O", 0.7282, 0.2122, 0.424], ["O", 0.045, 0.6842, 0.4955], ["O", 0.7216, 0.4478, 0.5919], ["Ca", 0.0739, 0.4757, 0.4969], ["Ca", 0.6002, 0.9553, 0.6242], ["O", 0.6628, 0.5955, 0.6792], ["O", 0.2514, 0.459, 0.9535], ["Ca", 0.3391, 0.0719, 0.548], ["O", 0.2387, 0.711, 0.421], ["O", 0.6651, 0.0336, 0.7462], ["O", 0.3097, 0.2845, 0.422], ["Ca", 0.2146, 0.8818, 0.5942], ["O", 0.893, 0.3425, 0.8811], ["Sc", 0.6632, 0.4644, 0.5362], ["O", 0.3465, 0.9863, 0.8138], ["Ca", 0.7676, 0.3113, 0.9346], ["Ca", 0.3689, 0.9489, 0.4622], ["O", 0.8076, 0.7719, 0.4296], ["O", 0.235, 0.3411, 0.877], ["Ca", 0.9811, 0.0188, 0.9435], ["Ca", 0.3397, 0.016, 0.6692], ["O", 0.5133, 0.8772, 0.6835], ["Ca", 0.3783, 0.3192, 0.9237], ["O", 0.4949, 0.4754, 0.895]]}, "structure_after_r2scan": {"lattice_angstrom": [[10.88, 0.0, 0.0], [0.0, 10.88, 0.0], [0.0, 0.0, 35.261]], "sites_fractional": [["Si", 0.026, 0.0251, 0.3863], ["Si", 0.2385, 0.2246, 0.3868], ["Si", 0.9807, 0.4741, 0.3874], ["Si", 0.2805, 0.7701, 0.3836], ["Si", 0.4871, 0.9784, 0.3853], ["Si", 0.7757, 0.2688, 0.3848], ["Si", 0.5277, 0.5204, 0.3847], ["Si", 0.7367, 0.7247, 0.39], ["Si", 0.1279, 0.3705, 0.3487], ["Si", 0.3793, 0.1217, 0.3472], ["Si", 0.1285, 0.8758, 0.3482], ["Si", 0.3844, 0.6262, 0.3457], ["Si", 0.6317, 0.3757, 0.3472], ["Si", 0.8826, 0.1269, 0.3469], ["Si", 0.6341, 0.871, 0.3495], ["Si", 0.8762, 0.6205, 0.3495], ["Si", 0.0031, 0.2522, 0.3079], ["Si", 0.2509, 0.0002, 0.3083], ["Si", 0.0, 0.7497, 0.3101], ["Si", 0.2507, 0.5, 0.3094], ["Si", 0.5015, 0.2514, 0.3092], ["Si", 0.7526, 0.0008, 0.3096], ["Si", 0.5064, 0.7537, 0.308], ["Si", 0.7525, 0.5021, 0.3082], ["Si", 0.125, 0.125, 0.27], ["Si", 0.375, 0.375, 0.27], ["Si", 0.125, 0.625, 0.27], ["Si", 0.375, 0.875, 0.27], ["Si", 0.625, 0.125, 0.27], ["Si", 0.875, 0.375, 0.27], ["Si", 0.625, 0.625, 0.27], ["Si", 0.875, 0.875, 0.27], ["Si", 0.0, 0.0, 0.2314], ["Si", 0.25, 0.25, 0.2314], ["Si", 0.0, 0.5, 0.2314], ["Si", 0.25, 0.75, 0.2314], ["Si", 0.5, 0.0, 0.2314], ["Si", 0.75, 0.25, 0.2314], ["Si", 0.5, 0.5, 0.2314], ["Si", 0.75, 0.75, 0.2314], ["Si", 0.125, 0.375, 0.1928], ["Si", 0.375, 0.125, 0.1928], ["Si", 0.125, 0.875, 0.1928], ["Si", 0.375, 0.625, 0.1928], ["Si", 0.625, 0.375, 0.1928], ["Si", 0.875, 0.125, 0.1928], ["Si", 0.625, 0.875, 0.1928], ["Si", 0.875, 0.625, 0.1928], ["Si", 0.0, 0.25, 0.1543], ["Si", 0.25, 0.0, 0.1543], ["Si", 0.0, 0.75, 0.1543], ["Si", 0.25, 0.5, 0.1543], ["Si", 0.5, 0.25, 0.1543], ["Si", 0.75, 0.0, 0.1543], ["Si", 0.5, 0.75, 0.1543], ["Si", 0.75, 0.5, 0.1543], ["Si", 0.125, 0.125, 0.1157], ["Si", 0.375, 0.375, 0.1157], ["Si", 0.125, 0.625, 0.1157], ["Si", 0.375, 0.875, 0.1157], ["Si", 0.625, 0.125, 0.1157], ["Si", 0.875, 0.375, 0.1157], ["Si", 0.625, 0.625, 0.1157], ["Si", 0.875, 0.875, 0.1157], ["Si", 0.0001, 0.9977, 0.0786], ["Si", 0.2475, 0.2533, 0.0754], ["Si", 0.9938, 0.5026, 0.0762], ["Si", 0.2516, 0.7482, 0.0772], ["Si", 0.4946, 0.0028, 0.076], ["Si", 0.7514, 0.2513, 0.0774], ["Si", 0.4954, 0.5015, 0.0764], ["Si", 0.7475, 0.7525, 0.0768], ["Si", 0.1156, 0.3769, 0.0368], ["Si", 0.3695, 0.1277, 0.0351], ["Si", 0.1266, 0.8763, 0.0407], ["Si", 0.3636, 0.6189, 0.036], ["Si", 0.6314, 0.3836, 0.0394], ["Si", 0.8734, 0.117, 0.0403], ["Si", 0.6157, 0.871, 0.0383], ["Si", 0.872, 0.6325, 0.0366], ["Si", 0.0101, 0.2241, 0.0015], ["Si", 0.2215, 0.0125, 0.9982], ["Si", 0.0165, 0.7459, 0.0005], ["Si", 0.2114, 0.5209, 0.9959], ["Si", 0.5295, 0.2369, 0.0037], ["Si", 0.729, 0.0104, 0.0018], ["Si", 0.5019, 0.7332, 0.9995], ["Si", 0.7246, 0.5331, 0.9982], ["Ca", 0.0199, 0.0423, 0.5027], ["Ca", 0.4705, 0.7092, 0.5509], ["O", 0.399, 0.3664, 0.7275], ["O", 0.267, 0.534, 0.4863], ["O", 0.7418, 0.314, 0.7296], ["O", 0.3607, 0.9481, 0.6088], ["Ca", 0.0497, 0.9143, 0.712], ["Ca", 0.8972, 0.8291, 0.6412], ["O", 0.2709, 0.5508, 0.8159], ["Ca", 0.4766, 0.6355, 0.4656], ["O", 0.2663, 0.0263, 0.7293], ["O", 0.0996, 0.8153, 0.7713], ["O", 0.8951, 0.7814, 0.7022], ["O", 0.2545, 0.709, 0.5596], ["O", 0.7951, 0.1785, 0.8064], ["O", 0.6119, 0.6317, 0.9894], ["O", 0.1149, 0.6366, 0.9845], ["O", 0.7985, 0.0714, 0.4933], ["O", 0.0557, 0.5637, 0.8835], ["O", 0.2756, 0.7637, 0.8867], ["O", 0.1168, 0.0652, 0.565], ["O", 0.4502, 0.2149, 0.8157], ["O", 0.0882, 0.4492, 0.5576], ["Ca", 0.7566, 0.491, 0.7637], ["Ca", 0.6054, 0.1162, 0.5177], ["O", 0.0306, 0.2531, 0.5044], ["Ca", 0.0529, 0.3874, 0.9169], ["O", 0.5599, 0.1317, 0.5775], ["Ca", 0.9583, 0.6821, 0.7585], ["Ca", 0.2488, 0.4926, 0.4253], ["O", 0.6242, 0.635, 0.509], ["Ca", 0.5533, 0.3526, 0.8522], ["O", 0.7972, 0.0243, 0.6399], ["O", 0.606, 0.3158, 0.4963], ["Sc", 0.37, 0.8884, 0.9161], ["O", 0.9028, 0.0261, 0.884], ["O", 0.5428, 0.8997, 0.8978], ["Ca", 0.2678, 0.7683, 0.8114], ["O", 0.4521, 0.7718, 0.9584], ["O", 0.6264, 0.1212, 0.9969], ["Ca", 0.1352, 0.0152, 0.781], ["Ca", 0.6214, 0.7139, 0.8147], ["O", 0.6727, 0.911, 0.8269], ["Ca", 0.6194, 0.2323, 0.7757], ["Sc", 0.825, 0.1746, 0.8614], ["O", 0.0377, 0.5259, 0.4263], ["Sc", 0.0932, 0.2625, 0.5584], ["Ca", 0.1024, 0.7223, 0.9184], ["O", 0.288, 0.2897, 0.5649], ["Ca", 0.7831, 0.9782, 0.7795], ["O", 0.6215, 0.6299, 0.4017], ["Sc", 0.2134, 0.722, 0.5045], ["Ca", 0.7246, 0.1235, 0.6953], ["O", 0.1412, 0.2283, 0.7939], ["Ca", 0.936, 0.2496, 0.7654], ["O", 0.7614, 0.9854, 0.9576], ["Ca", 0.7439, 0.8721, 0.8839], ["O", 0.1943, 0.1987, 0.653], ["Ca", 0.3242, 0.2046, 0.762], ["O", 0.9442, 0.0595, 0.7433], ["Ca", 0.268, 0.1594, 0.8498], ["O", 0.535, 0.03, 0.4258], ["Ca", 0.5671, 0.0791, 0.9295], ["O", 0.603, 0.2395, 0.6534], ["Ca", 0.5028, 0.0173, 0.8417], ["Ca", 0.4186, 0.5246, 0.7743], ["O", 0.8764, 0.3712, 0.4005], ["O", 0.3753, 0.4855, 0.6373], ["O", 0.4479, 0.7334, 0.7769], ["O", 0.1568, 0.8939, 0.4836], ["Ca", 0.5805, 0.392, 0.6921], ["O", 0.8526, 0.6479, 0.6119], ["Ca", 0.6888, 0.759, 0.7104], ["Ca", 0.2735, 0.3623, 0.6754], ["Sc", 0.6862, 0.5981, 0.6199], ["O", 0.9775, 0.8159, 0.9618], ["O", 0.1353, 0.1212, 0.3992], ["Ca", 0.4866, 0.3327, 0.6012], ["Ca", 0.4487, 0.6857, 0.6549], ["O", 0.4096, 0.1301, 0.4981], ["Ca", 0.8267, 0.2795, 0.4814], ["O", 0.9624, 0.9751, 0.4246], ["O", 0.5213, 0.2785, 0.9598], ["Ca", 0.445, 0.9176, 0.7442], ["O", 0.3783, 0.8783, 0.3984], ["Ca", 0.9011, 0.4682, 0.5788], ["O", 0.7554, 0.6988, 0.7674], ["Ca", 0.2873, 0.5476, 0.8785], ["Ca", 0.0236, 0.1107, 0.6284], ["Ca", 0.2687, 0.5067, 0.5784], ["O", 0.4674, 0.4675, 0.4234], ["O", 0.8307, 0.4672, 0.5136], ["O", 0.9384, 0.2636, 0.5932], ["Ca", 0.0394, 0.7784, 0.4396], ["O", 0.9448, 0.2545, 0.961], ["Ca", 0.7572, 0.9982, 0.437], ["Ca", 0.87, 0.5335, 0.8563], ["O", 0.2464, 0.9436, 0.9588], ["Ca", 0.7383, 0.2004, 0.6063], ["O", 0.1137, 0.1182, 0.9876], ["O", 0.6609, 0.1937, 0.8863], ["O", 0.7609, 0.4959, 0.9555], ["Ca", 0.5902, 0.6198, 0.9197], ["O", 0.0916, 0.9171, 0.6475], ["O", 0.3931, 0.7888, 0.4952], ["O", 0.9412, 0.4826, 0.7916], ["Ca", 0.5118, 0.2437, 0.4403], ["O", 0.5742, 0.7373, 0.606], ["O", 0.3791, 0.089, 0.9008], ["Ca", 0.3666, 0.3462, 0.5095], ["O", 0.4617, 0.4839, 0.5489], ["O", 0.6004, 0.4608, 0.8005], ["O", 0.722, 0.6656, 0.873], ["Ca", 0.8168, 0.6596, 0.4909], ["Ca", 0.1187, 0.4178, 0.8224], ["O", 0.7204, 0.2103, 0.4232], ["O", 0.0225, 0.682, 0.4945], ["O", 0.6847, 0.4366, 0.5885], ["Ca", 0.0521, 0.475, 0.4961], ["Ca", 0.5632, 0.95, 0.6238], ["O", 0.6296, 0.5903, 0.6751], ["O", 0.2368, 0.4582, 0.9551], ["Ca", 0.3448, 0.0935, 0.562], ["O", 0.2336, 0.7056, 0.422], ["O", 0.6192, 0.0457, 0.746], ["O", 0.3006, 0.2808, 0.4244], ["Ca", 0.1819, 0.8758, 0.5906], ["O", 0.8781, 0.3394, 0.8827], ["Sc", 0.6399, 0.4629, 0.531], ["O", 0.3089, 0.9797, 0.8151], ["Ca", 0.7526, 0.3075, 0.9358], ["Ca", 0.3426, 0.9628, 0.466], ["O", 0.7937, 0.7715, 0.4302], ["O", 0.2095, 0.336, 0.8791], ["Ca", 0.9607, 0.0192, 0.943], ["Ca", 0.2866, 0.0228, 0.6654], ["O", 0.5068, 0.862, 0.6838], ["Ca", 0.3569, 0.3131, 0.9248], ["O", 0.4707, 0.4701, 0.8961]]}, "definitions": "The barrier for holes is the channel's valence edge less the insulator's, and that for electrons is the insulator's conduction edge less the channel's. By our own rule, the glass's valence edge passes over one filled level for every 20 anions, which in oxides usually puts it 0.2 to 0.7 eV under the highest, and with nitrogen can put it further. Its conduction edge passes over up to as many empty levels that are spread over fewer than ten atoms.", "run_times": ["r²SCAN and HSE06 on the channel's crystal in our DFT code (8 atoms): 26 s on 16 vCPUs (Intel Xeon).", "melt, quench and vibrations of the glass with PET-MAD, 6 runs (115 atoms): 2,684 to 2,909 s each on 4 vCPUs (AMD EPYC).", "r²SCAN relaxation of the glass in our DFT code, 6 runs (115 atoms): 146 to 559 s each on 16 vCPUs (AMD EPYC, Intel Xeon).", "levels of the glass in our DFT code, once with HSE06 and twice with dielectric-dependent PBE0, 6 runs (115 atoms): 338 to 557 s each on 16 vCPUs (AMD EPYC, Intel Xeon).", "melt and quench of the insulator on the channel with PET-MAD, 10 runs (227 atoms): 669 to 2,847 s each on 16 vCPUs (AMD EPYC, Intel Xeon).", "r²SCAN relaxation of the stack in our DFT code, 10 runs (227 atoms): 162 to 442 s each on 16 vCPUs (AMD EPYC, Intel Xeon)."]}